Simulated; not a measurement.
{"formula": "Sc4MgRuGa2", "space_group": "R-3m", "property": "plasma frequency and Fermi velocity", "method": {"name": "r²SCAN", "program": "The DFT code and BoltzTraP2 26.3.1", "known_error": "In our tests on 28 metals, its plasma frequencies missed the measured ones by 13% in the median and were mostly too high, most of all in the magnets Fe and FeSn, at 1.7 and 2.6 times the measured."}, "notes": ["BoltzTraP2 interpolated the bands from 144 irreducible k-points. The sums over the Fermi surface are at 300 K, without spin–orbit coupling. The plasma frequency is Drude's, unscreened. All electrons are taken to have one mean free path λ, which isn't calculated. Correlations that make electrons heavier are left out."], "values": {"plasma_frequency_eV": 3.26, "rms_fermi_velocity_1e5_m_per_s": 4.08, "resistivity_times_mean_free_path_1e-16_ohm_m2": 20.0, "lowest_plasma_frequency_eV": 3.26, "highest_plasma_frequency_eV": 3.27, "resistivity_times_mean_free_path_along_best_axis_1e-16_ohm_m2": 18.3, "resistivity_times_mean_free_path_along_worst_axis_1e-16_ohm_m2": 21.0}, "structure": {"cell": {"a": 4.741, "c": 23.154}, "sites": [["Sc", "6c", 0, 0, 0.1318], ["Sc", "6c", 0, 0, 0.385], ["Mg", "3a", 0, 0, 0], ["Ru", "3b", 0, 0, 0.5], ["Ga", "6c", 0, 0, 0.2574]], "relaxed_in": "r²SCAN", "starting_structure": "a calculated one from the Alexandria database"}, "ground_state": {"method": "r²SCAN", "program": "dft", "energy_above_hull_meV_per_atom": 38, "magnetic_order": "none"}, "notes_on_the_results": {"notes": ["The plasma frequency is 3.26 eV in the ab plane and 3.27 along c, with a root mean square of 3.26. On their own k-mesh, these sums have 0.46 states per eV and atom at the Fermi level.", "The resistivity times λ is 21.0 × 10⁻¹⁶ Ω m² in the ab plane and 18.3 along c, with a harmonic mean of 20.0."]}, "run_times": {"this_property": ["r²SCAN single point with band energies, 2 runs (8 atoms, 338 k-points): 8 s (bands at 58 k-points) and 12 s (bands at 144 k-points) on 4 vCPUs (AMD EPYC).", "r²SCAN single point with band energies (8 atoms, 338 k-points, bands at 320 k-points): 14 s on 16 vCPUs (Intel Xeon).", "BoltzTraP2, band interpolation and Boltzmann transport, 2 runs (8 atoms, 4 bands): 4 s (58 irreducible k-points) and 4 s (144 irreducible k-points) on 4 vCPUs (Intel Xeon).", "Together these used 5.6 vCPU-minutes."]}}